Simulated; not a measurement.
{"formula": "FrCoF6", "space_group": "P-1", "property": "relaxed structure and formation energy", "method": {"name": "r²SCAN+U (U = 2.3 eV on Co)", "program": "dft", "known_error": "On oxides and halides with a U in our tests, it missed measured formation enthalpies by 0.03 eV per atom and volumes by 1% on average."}, "notes": ["DFT took every step of the relaxation. No distortion of lower symmetry was looked for, except any that an order of spins or orbitals brings, so the crystal may be unstable against one.", "The values with spin–orbit coupling rest on a further run, with no atom moved and the spins started along c. All the others leave it out.", "The hull is built from a list of measured and predicted phases of these elements, in the same method. Most of those were relaxed by a learned potential and then loosely by DFT, which in a few left the potential's cell as it was.", "The energies of the metals with a U, and of O₂, F₂ and Cl₂, each have a shift that is fitted to measured formation enthalpies.", "In our tests on fluorides of Cr and Co, the method favoured the metal's higher valence by about 0.2 eV per metal atom, which bears on the energy above the hull.", "A label such as F1 counts that element's sites, in the structure's order.", "The formation energy is relative to bcc Fr (a calculated form, as the solid has never been made), Co's fitted energy and F₂'s fitted energy.", "Nearly all the compounds of Fr from which the hull is built are copies of like elements' compounds, so a missing competing phase is likelier than usual.", "Francium has no stable isotope, so this crystal is radioactive.", "Its gap is called direct or indirect in the zone of the magnetic cell, which is twice as large as the crystal's primitive cell and folds its bands.", "In our tests on five chlorides and bromides, the gap in r²SCAN with a U was up to 1.5 eV too narrow. We have tested no fluoride, whose gap may be several eV too narrow.", "r²SCAN+U can choose the wrong magnetic order, or give one to a crystal that really has none.", "With a U, an order of the d orbitals can distort a crystal far more than it really does."], "caution": "Some of these results are doubtful; see the notes after them.", "values": {"formation_energy_eV_per_atom": -1.956, "energy_above_hull_meV_per_atom": 0, "band_gap_eV": 1.29, "gap_is_direct": false, "least_direct_gap_eV": 1.38, "density_g_per_cm3": 4.82, "volume_Å3_per_atom": 17.05, "magnetic_order": "antiferromagnetic", "kind_of_order_is_decided_in_this_method": false, "net_moment_μB_per_formula_unit": 0.0, "formation_energy_with_spin_orbit_eV_per_atom": -1.958, "band_gap_with_spin_orbit_eV": 1.2, "dimensions_of_bonding": 3, "is_polar": false, "nearest_neighbours_Å": {"Co–F": 1.74, "Fr–F": 3.13}, "neighbours": {"Fr": "12 F at 3.13 to 3.42 Å [2 more F at 3.74 Å]", "Co": "6 F (2 at 1.74, 2 at 1.75 and 2 at 1.77 Å) [CoF₆ octahedron]", "F1": "1 Co at 1.75 Å and 2 Fr at 3.13 and 3.22 Å", "F2": "1 Co at 1.77 Å and 2 Fr at 3.17 and 3.42 Å", "F3": "1 Co at 1.74 Å and 2 Fr at 3.21 and 3.34 Å"}, "lowest_mixture_of_other_formulas": [{"formula": "Fr2CoF6", "space_group": "Fm-3m", "share_of_atoms": 0.562, "formation_energy_eV_per_atom": -2.475, "structure_is_by_analogy": true}, {"formula": "CoF3", "space_group": "C2/c", "share_of_atoms": 0.25, "formation_energy_eV_per_atom": -2.131}, {"formula": "F2", "share_of_atoms": 0.188}], "energy_above_that_mixture_meV_per_atom": -31}, "structure": {"cell": {"a": 5.024, "b": 5.115, "c": 5.428, "alpha": 92.53, "beta": 94.62, "gamma": 100.78}, "sites": [["Fr", "1a", 0, 0, 0], ["Co", "1h", 0.5, 0.5, 0.5], ["F", "2i", 0.1821, 0.305, 0.5356], ["F", "2i", 0.3667, 0.6085, 0.22], ["F", "2i", 0.41, 0.7654, 0.6652]], "relaxed_in": "r²SCAN+U (U = 2.3 eV on Co)", "before_relaxation": {"source": "a guess, made by putting other elements into another crystal's structure, with its cell estimated from like compounds, by learned potentials and a fit to DFT's volumes", "space_group": "R-3m", "cell": {"a": 7.835, "c": 7.744}, "sites": [["Fr", "3a", 0, 0, 0], ["Co", "3b", 0, 0, 0.5], ["F", "18h", 0.1066, 0.8934, 0.6329]]}}, "notes_on_the_results": {"notes": ["The lowest orders that were compared lie within 1 meV per magnetic atom of each other, so in this method the crystal would order only below about 10 K, if at all, unless other pairs of spins couple more strongly.", "The crystal's relaxation began in space group R-3m with 8 atoms in the primitive cell, and didn't keep that symmetry.", "Another structure of this formula, one built by analogy with a form of CsCoF₆, in space group R-3m, lies 5 meV per atom above the crystal, which counts as a tie, and its volume is about 5% larger.", "The magnetic order is undecided, since the lowest states are too close to rank with confidence.", "Occupations of the d shells' natural orbitals, out of 1 for each spin, with U = 2.3 eV on Co: Co, majority 1.00, 0.99 × 2, 0.59, 0.58 and minority 1.00, 0.48, 0.46, 0.31, 0.29.", "The electrons with a U may settle in several states, and this is the lowest that a search found in this cell. The orbitals with a U have less symmetry than the starting structure, and the atoms were free to follow."]}, "run_times": {"relaxation_and_ground_state": ["r²SCAN+U single point, 31 runs: from 16 s (8 atoms, 80 k-points, spin-polarised) to 91 s (8 atoms, 175 k-points, spin-polarised, light settings) on 4 vCPUs, summing to 19 min.", "r²SCAN+U single point, 12 runs (spin-polarised): from 14 s (16 atoms, 70 k-points, light settings) to 88 s (8 atoms, 300 k-points) on 16 vCPUs, summing to 7.2 min.", "r²SCAN+U search for the lowest filling of the orbitals, 4 runs (spin-polarised, light settings): from 21 s to 2.4 min (both of those: 8 atoms, 3×3×3 k-mesh) on 4 vCPUs (AMD EPYC), summing to 4.6 min.", "r²SCAN+U relaxation (8 atoms, 80 k-points, spin-polarised, 17 steps): 4.5 min on 4 vCPUs (AMD EPYC).", "r²SCAN+U relaxation, 7 runs (spin-polarised): from 13 s (8 atoms, 75 k-points, 2 steps) to 19 min (16 atoms, 50 k-points, 20 steps) on 16 vCPUs (AMD EPYC), summing to 32 min.", "r²SCAN+U relaxation, stopped by an error (8 atoms, 80 k-points, spin-polarised, 30 steps): 7.4 min on 16 vCPUs (AMD EPYC).", "r²SCAN+U relaxation, with its SCF unconverged (16 atoms, 50 k-points, spin-polarised): 68 s on 16 vCPUs (AMD EPYC).", "r²SCAN+U relaxation, unconverged (16 atoms, 36 k-points, spin-polarised, 30 steps): 7.0 min on 16 vCPUs (AMD EPYC).", "r²SCAN+U single point with band energies, 4 runs (16 atoms, spin-polarised): from 25 s (24 k-points, bands at 12 k-points) to 92 s (160 k-points, bands at 30 k-points) on 16 vCPUs (AMD EPYC), summing to 4.9 min.", "r²SCAN+U+SOC single point with band energies (16 atoms, 24 k-points, bands at 12 k-points): 1.9 min on 16 vCPUs (AMD EPYC).", "Together these used 18 vCPU-hours."]}}